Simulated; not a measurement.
{"formula": "LaWN3", "space_group": "R3c", "property": "second-order optical susceptibility", "method": {"name": "r²SCAN perturbation theory to third order, for the electrons at low frequency with the ions held", "program": "The DFT code, with our own scripts for the figures over directions", "known_error": "In our tests on CdTe, ZnGeP₂, GaAs and ZnO, whose gaps in r²SCAN are under 1.5 eV, the largest entries were 1.2, 1.2, 1.35 and 3.2 times those measured with infrared light (ZnO's by Zu et al., arXiv:2304.14532), and a smaller entry was far rougher."}, "notes": ["The response has local fields but no excitons, and keeps r²SCAN's own gap, which is about 1.6 eV on its k-mesh, though a mesh can miss the band edges.", "d is half of χ⁽²⁾, in Voigt's notation with x along a and z along c. Symmetry, and Kleinman's at low frequency, gives the entries that aren't listed, and all change sign in the inverted crystal.", "A powder's d is Kurtz and Perry's root mean square over orientations, which ignores phase matching. The largest d is a size, without its sign.", "The values leave out spin–orbit coupling.", "The remaining notes are on the crystal's structure and ground state.", "The gap in r²SCAN is typically 20 to 30% too narrow, by our tests."], "structure": {"cell": {"a": 5.681, "c": 13.925}, "sites": [["La", "6a", 0, 0, 0], ["W", "6a", 0, 0, 0.2479], ["N", "18b", 0.0006, 0.4511, 0.0186]], "relaxed_in": "r²SCAN", "starting_structure": "a calculated one from the Materials Project"}, "values": {"powder_d_pm_per_V": 61.5, "largest_d_with_pump_and_harmonic_polarised_alike_pm_per_V": 79.3, "light_polarised_for_that_d": "at θ = 42° from z and φ = −30° from x", "d_pm_per_V": {"d33": 70.3, "d31": 44.8, "d22": 19.0}, "refractive_indices_for_light_polarised": {"across c": 3.521, "along c": 3.108}, "miller_ratio_pm_per_V": 0.053}, "ground_state": {"method": "r²SCAN", "program": "dft", "energy_above_hull_meV_per_atom": 0, "magnetic_order": "none"}, "notes_on_the_results": {"notes": ["Miller's ratio is the powder's d over the cube of the mean linear susceptibility. The run bounds its own numerical error at 0.09 pm/V in an entry of d."]}, "run_times": {"this_property": ["r²SCAN DFPT Raman tensors and χ⁽²⁾ with their ground state (10 atoms, 4×4×4 k-mesh, 8×8×8 k-mesh for the density and further k-points of its own for the field's response): 68 s on 16 vCPUs (AMD EPYC)."]}}